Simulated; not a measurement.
{"formula": "Y6CoI10", "space_group": "P-1", "property": "Bader charges", "method": {"name": "r²SCAN+rVV10, with Bader's analysis of the density", "program": "our DFT code", "known_error": "In our tests on over 100 crystals, our DFT code's and VASP's mean charges of an element differed by 0.01 e in the median, and by about 0.3 e at most, in perchlorates, where our DFT code's match a calculation with all the electrons."}, "notes": ["Sites are numbered by element in the order of the structure's list, and are given only where an element's atoms differ by 0.05 e or more.", "A Bader charge is not an oxidation state: in a salt it's usually smaller, and in an alloy it also counts how the atoms share the space.", "Our own script averages the atoms' charges, and gives any maximum of the density on a bond between two like atoms of a non-metal or metalloid to those atoms.", "The values leave out spin–orbit coupling.", "The remaining notes are on the crystal's structure and ground state.", "Without a U, the gap in r²SCAN+rVV10 of a compound with moments on an open d shell can be several times too narrow.", "r²SCAN+rVV10 can choose the wrong magnetic order, or give one to a crystal that really has none."], "caution": "The crystal's structure or ground state is in some doubt; see the notes after the results.", "values": {"mean_charges_e": {"Y": 1.68, "Co": -2.89, "I": -0.72}, "charges_of_unlike_sites_e": {"Y1": 1.64, "Y2": 1.71, "Y3": 1.71, "I1": -0.73, "I2": -0.71, "I3": -0.73, "I4": -0.68, "I5": -0.76}, "mean_basin_volumes_Å3": {"Y": 17.2, "Co": 33.5, "I": 47.5}}, "structure": {"cell": {"a": 7.581, "b": 9.44, "c": 9.558, "alpha": 107.65, "beta": 97.23, "gamma": 104.99}, "sites": [["Y", "2i", 0.0295, 0.7266, 0.9195], ["Y", "2i", 0.113, 0.0401, 0.7577], ["Y", "2i", 0.3517, 0.1257, 0.1661], ["Co", "1a", 0, 0, 0], ["I", "2i", 0.0872, 0.3741, 0.8164], ["I", "2i", 0.2112, 0.7325, 0.6447], ["I", "2i", 0.2699, 0.0918, 0.4679], ["I", "2i", 0.3591, 0.4607, 0.2772], ["I", "2i", 0.451, 0.8084, 0.0934]], "relaxed_in": "r²SCAN+rVV10", "starting_structure": "a calculated one from the Materials Project"}, "ground_state": {"method": "r²SCAN+rVV10", "program": "our DFT code", "energy_above_hull_meV_per_atom": 1, "magnetic_order": "ferrimagnetic", "kind_of_order_is_decided_in_this_method": false}, "notes_on_the_results": {"notes": ["The remaining notes are on the crystal's structure and ground state.", "The magnetic order is undecided, since the lowest states are too close to rank with confidence.", "The gap depends on the order: in r²SCAN+rVV10 and on the same k-points, another state, with opposed spins and no net moment, has a gap that is 0.10 eV wider."]}, "run_times": {"this_property": ["Our DFT code, r²SCAN+rVV10 single point with Bader charges (17 atoms, 80 k-points, spin-polarised): 2.6 min on 16 vCPUs (AMD EPYC)."]}}